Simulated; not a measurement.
{"formula": "HfNi4Au", "space_group": "F-43m", "property": "plasma frequency and Fermi velocity", "method": {"name": "r²SCAN", "program": "The DFT code and BoltzTraP2 26.3.1", "known_error": "In our tests on 28 metals, its plasma frequencies missed the measured ones by 13% in the median and were mostly too high, most of all in the magnets Fe and FeSn, at 1.7 and 2.6 times the measured."}, "notes": ["BoltzTraP2 interpolated the bands from 104 irreducible k-points. The sums over the Fermi surface are at 300 K, without spin–orbit coupling. The plasma frequency is Drude's, unscreened. All electrons are taken to have one mean free path λ, which isn't calculated. Correlations that make electrons heavier are left out."], "caution": "The crystal's structure or ground state is in some doubt; see the notes after the results.", "values": {"plasma_frequency_eV": 3.63, "rms_fermi_velocity_1e5_m_per_s": 3.25, "resistivity_times_mean_free_path_1e-16_ohm_m2": 12.4}, "structure": {"cell": {"a": 6.752}, "sites": [["Hf", "4a", 0, 0, 0], ["Ni", "16e", 0.6245, 0.6245, 0.6245], ["Au", "4c", 0.25, 0.25, 0.25]], "relaxed_in": "r²SCAN", "starting_structure": "a calculated one, made by putting other elements into a structure from the Materials Project or the Crystallography Open Database and relaxing it with the learned potential PET-OMat"}, "ground_state": {"method": "r²SCAN", "program": "dft", "energy_above_hull_meV_per_atom": 0, "magnetic_order": "none", "kind_of_order_is_decided_in_this_method": false}, "notes_on_the_results": {"notes": ["On their own k-mesh, these sums have 0.61 states per eV and atom at the Fermi level.", "The remaining notes are on the crystal's structure and ground state.", "The magnetic order is undecided, since the lowest states are too close to rank with confidence."]}, "run_times": {"this_property": ["r²SCAN single point with band energies, 3 runs (6 atoms, 8×8×8 k-mesh): from 12 s (bands at 45 k-points) to 31 s (bands at 320 k-points) on 4 vCPUs (AMD EPYC), summing to 55 s.", "BoltzTraP2, band interpolation and Boltzmann transport, 2 runs (6 atoms, 7 bands): 5 s (45 irreducible k-points) and 6 s (104 irreducible k-points) on 4 vCPUs (AMD EPYC).", "Together these used 4.4 vCPU-minutes."]}}